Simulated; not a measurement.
{"formula": "TaRhSi", "space_group": "P2_1/m", "property": "plasma frequency and Fermi velocity", "method": {"name": "r²SCAN", "program": "The DFT code and BoltzTraP2 26.3.1", "known_error": "In our tests on 28 metals, its plasma frequencies missed the measured ones by 13% in the median and were mostly too high, most of all in the magnets Fe and FeSn, at 1.7 and 2.6 times the measured."}, "notes": ["BoltzTraP2 interpolated the bands from 1573 irreducible k-points. The sums over the Fermi surface are at 300 K, without spin–orbit coupling. The plasma frequency is Drude's, unscreened. All electrons are taken to have one mean free path λ, which isn't calculated. Correlations that make electrons heavier are left out."], "values": {"plasma_frequency_eV": 1.94, "rms_fermi_velocity_1e5_m_per_s": 2.57, "resistivity_times_mean_free_path_1e-16_ohm_m2": 37.2, "lowest_plasma_frequency_eV": 1.3, "highest_plasma_frequency_eV": 2.72, "resistivity_times_mean_free_path_along_best_axis_1e-16_ohm_m2": 20.9, "resistivity_times_mean_free_path_along_worst_axis_1e-16_ohm_m2": 64.5}, "structure": {"cell": {"a": 6.388, "b": 3.75, "c": 10.929, "beta": 90.41}, "sites": [["Ta", "2e", 0.0184, 0.25, 0.2086], ["Ta", "2e", 0.5292, 0.25, 0.1162], ["Ta", "2e", 0.6493, 0.25, 0.4239], ["Rh", "2e", 0.0135, 0.25, 0.5928], ["Rh", "2e", 0.1455, 0.25, 0.9584], ["Rh", "2e", 0.6343, 0.25, 0.7065], ["Si", "2e", 0.2357, 0.25, 0.4161], ["Si", "2e", 0.2723, 0.25, 0.75], ["Si", "2e", 0.7622, 0.25, 0.9149]], "relaxed_in": "r²SCAN", "starting_structure": "a calculated one from the Alexandria database"}, "ground_state": {"method": "r²SCAN", "program": "dft", "energy_above_hull_meV_per_atom": 38, "magnetic_order": "none"}, "notes_on_the_results": {"notes": ["The plasma frequency is 2.72 eV along b, 1.47 at 14° from c and 1.30 at 14° from the normal to the bc plane, with a root mean square of 1.94. On their own k-mesh, these sums have 0.32 states per eV and atom at the Fermi level.", "The resistivity times λ is 20.9 × 10⁻¹⁶ Ω m² along b, 57.8 at 2° from c and 64.5 at 2° from the normal to the bc plane, with a harmonic mean of 37.2.", "The remaining notes are on the crystal's structure and ground state.", "The crystal lies 38 meV per atom above another structure of this formula, a measured one (COD 1522285) in space group Pnma."]}, "run_times": {"this_property": ["r²SCAN single point with band energies, 8 runs (18 atoms, 180 k-points): from 25 s (bands at 320 k-points) to 60 s (bands at 787 k-points) on 16 vCPUs, summing to 5.0 min.", "BoltzTraP2, band interpolation and Boltzmann transport, 4 runs (18 atoms, 7 bands): from 3 s (80 irreducible k-points) to 11 s (1,573 irreducible k-points) on 4 vCPUs (AMD EPYC), summing to 20 s.", "Together these used 81 vCPU-minutes."]}}